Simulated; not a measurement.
{"formula": "Sr2Au2In3", "space_group": "C2/m", "property": "Bader charges", "method": {"name": "r²SCAN, with Bader's analysis of the density", "program": "our DFT code", "known_error": "In our tests on over 100 crystals, our DFT code's and VASP's mean charges of an element differed by 0.01 e in the median, and by about 0.3 e at most, in perchlorates, where our DFT code's match a calculation with all the electrons."}, "notes": ["Sites are numbered by element in the order of the structure's list, and are given only where an element's atoms differ by 0.05 e or more.", "A Bader charge is not an oxidation state: in a salt it's usually smaller, and in an alloy it also counts how the atoms share the space.", "Our own script averages the atoms' charges, and gives any maximum of the density on a bond between two like atoms of a non-metal or metalloid to those atoms.", "Electrons between the atoms, as in an electride, count as an atom's unless the density has a maximum there.", "The values leave out spin–orbit coupling."], "values": {"mean_charges_e": {"Sr": 1.36, "Au": -1.26, "In": -0.07}, "charges_of_unlike_sites_e": {"In1": -0.13, "In2": -0.04}, "mean_basin_volumes_Å3": {"Sr": 20.4, "Au": 30.5, "In": 27.7}}, "structure": {"cell": {"a": 11.403, "b": 4.58, "c": 7.87, "beta": 115.88}, "sites": [["Sr", "4i", 0.3581, 0, 0.2163], ["Au", "4i", 0.352, 0, 0.7809], ["In", "2a", 0, 0, 0], ["In", "4i", 0.1247, 0, 0.4378]], "relaxed_in": "r²SCAN", "starting_structure": "a calculated one from the Alexandria database"}, "ground_state": {"method": "r²SCAN", "program": "our DFT code", "energy_above_hull_meV_per_atom": 76, "magnetic_order": "none"}, "run_times": {"this_property": ["Our DFT code, r²SCAN single point with Bader charges (7 atoms, 525 k-points): 12 s on 16 vCPUs (AMD EPYC)."]}}